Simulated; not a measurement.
{"step": "Ru(chd)(CO)* → Ru(chd)* + CO*", "abbreviations": {"chd": "1,3-cyclohexadiene, C6H8"}, "face": "Ru(10-15)", "about": "Part of a network of reactions for the thermal atomic layer deposition of Ru on itself. The slab was cut from the crystal at rev-vdW-DF2's lattice (a = 2.711, c = 4.276 Å), and is 7.2 Å thick, with its lowest 50% of atoms held. It has narrow (0001) terraces, between steps of both close-packed sorts. In rev-vdW-DF2's tests of this slab with Cl, CO and an adatom, a finer k-mesh than the energies' moved an energy of adsorption by up to 0.01 eV (0.6%), a wider cell (where the site was the same) by 0.01 eV (0.6%), and more held layers by 0.13 eV (7.0%), where the percentages are of those energies' mean size.", "method": "Plane-wave PAW DFT in our DFT code. rev-vdW-DF2 made the structures and vibrations, from starts that learned potentials proposed, and r²SCAN+rVV10, optB88-vdW and RPBE are single points on those structures. optB88-vdW is close kin to rev-vdW-DF2, so their agreement shows little, and RPBE has no dispersion, so it binds large fragments too weakly. A star marks what is adsorbed. Each fragment is alone in its cell on a clean face, where a film that grows is crowded and rough. Energies are electronic, with no zero-point energy unless they say so. The slab is Ru80, with its lowest 40 atoms held, in a cell of 1.35 nm² by 25 Å, with a dipole correction. Its k-mesh is 2×2 shifted for structures and 3×3 for energies, which are extrapolated from a Gaussian smearing of 0.2 eV. Each energy had a search for lower electronic states. rev-vdW-DF2's also tested for a magnet, and the other methods have spin only where it found one. Wavenumbers are with the slab held still, so by the reduced mass the stretch of a bond to one of its atoms is too low, by up to about half where that atom is much the lighter. Reactants and products are each at their lowest found, and apart, from runs that aren't among those timed here. Atoms count as bonded within 1.22 times the sum of their covalent radii plus 0.1 Å, and hollows of different stacking aren't told apart.", "search": "The learned potential PET-MAD began 18 scans and 40 guesses with the bonds half made, and refined the lowest, which it also tried at 24 other places. Another learned potential climbed from 32 copies of the lowest tops. DFT tried 4 of the lowest paths, and a lower one may exist. Moves between sites and conformers are taken to be faster than the step. One calculator jumped between all these structures, which is the likely cause of any warning on its trajectory's energy.", "known_errors": ["Against 15 barriers of small molecules on Ru, Rh, Ir and NiAl, derived from measurements (three are those of functionals that match molecular beams, one of them RPBE), the mean absolute error was 0.41 eV (46% of the mean size) in rev-vdW-DF2, 0.50 (55%) in r²SCAN+rVV10, 0.35 (39%) in optB88-vdW and 0.16 (18%) in RPBE. On average rev-vdW-DF2 put the 7 from the gas 0.56 eV (77%) too low, the 5 splittings on the surface 0.29 eV (31%) too low and the 3 recombinations 0.28 eV (22%) too high. In rev-vdW-DF2, 29 differences between them of over 0.2 eV (0.87 on average) were 58% off, and 86% had the right sign. So rev-vdW-DF2 missed our pass mark (0.2 eV and 25%, with differences under 50% off and 85% right in sign). RPBE met it. Trends between faces are barely tested. No measured case had a halogen, a precursor or a large ligand, or was on Mo or a silicide.", "In all 26 whole reactions that were checked against tabulated enthalpies (of metal halides, carbonyls and RuO₄), all four methods put the way from the gaseous precursor to the film too far uphill, by a mean 1.6 to 1.9 eV a molecule (47% to 57% of the mean size). Their spread doesn't show this error, and how it's shared among the steps is unknown.", "A random 162 steps were searched again on PET-MAD alone, about three times as hard and from another seed. In rev-vdW-DF2 its top was over 0.1 eV lower (about 14% of a typical barrier) in 24, and that much higher in 11. Only 10 of the lower ones were converged saddles that lead to the products, and those were at most 0.5 eV lower.", "As a test of the program alone, VASP made r²SCAN+rVV10 single points on the same structures for 1099 steps of smaller fragments without spin. Its barriers differed from our DFT code's by a mean 0.004 eV (0.6% of their mean size), and by at most 0.03."], "outcome": "The top is a saddle that was converged on DFT's forces, with a negative curvature along its mode. DFT relaxations from its two sides gave the structures before and after it. Those could stop at 0.05 eV/Å, so either may be a shelf and no true minimum.", "top_above_the_reactants_eV": {"rev-vdW-DF2": 0.15, "r²SCAN+rVV10": 0.22, "optB88-vdW": 0.01, "RPBE": -0.03, "range": "0.25 eV, 244% of their mean size (0.21 eV without RPBE)"}, "reaction_energy_eV": {"rev-vdW-DF2": -0.37, "r²SCAN+rVV10": -0.43, "optB88-vdW": -0.32, "RPBE": -0.19, "range": "0.24 eV, 73% of their mean size (0.11 eV without RPBE)", "signs": "agree"}, "rates": {"about": "By transition-state theory, at kT/h over the highest in free energy of the top and the two sides, with no tunnelling, diffusion or count of equivalent paths. Where two fragments meet, a constant is per site, and is to be multiplied by both coverages. The adsorbate's atoms vibrate harmonically on a rigid slab, with imaginary modes and those under 50 cm⁻¹ raised to that, which understates the entropy of what is loosely bound.", "°C": [200, 300, 400], "forward": {"rev-vdW-DF2_zero_point_change_to_the_top_eV": 0.0, "rev-vdW-DF2_prefactor_over_the_top_at_300_°C_per_s": "4.7e+13", "log10_rate_constant_per_s": {"rev-vdW-DF2": [12.1, 12.4, 12.6], "r²SCAN+rVV10": [11.3, 11.8, 12.1], "optB88-vdW": [13.0, 13.1, 13.1], "RPBE": [13.0, 13.1, 13.1], "range": [1.7, 1.3, 1.0], "range_without_RPBE": [1.7, 1.3, 1.0]}}, "backward": {"rev-vdW-DF2_zero_point_change_to_the_top_eV": 0.01, "rev-vdW-DF2_prefactor_over_the_top_at_300_°C_per_s": "1.2e+14", "log10_rate_constant_per_s": {"rev-vdW-DF2": [8.4, 9.4, 10.2], "r²SCAN+rVV10": [7.0, 8.3, 9.2], "optB88-vdW": [9.8, 10.5, 11.0], "RPBE": [11.2, 11.7, 12.0], "range": [4.2, 3.4, 2.8], "range_without_RPBE": [2.8, 2.2, 1.8]}}}, "in_rev-vdW-DF2": {"apart": {"Ru(chd)(CO)*": "Ru to 5 Ru; C to 1 Ru (×5); H to 1 Ru", "Ru(chd)*": "Ru to 5 Ru; C to 1 Ru; C to 2 Ru", "CO*": "C to 3 Ru; O to 2 Ru"}, "along_the_path": {"before": {"eV_against_the_top_on_the_structures_mesh": -0.05, "parting_Ru1–C16_Å": 2.04, "bonded": "Ru to 5 Ru; C to 2 Ru; C to 1 Ru (×3)"}, "top": {"eV_against_the_top_on_the_structures_mesh": 0.0, "parting_Ru1–C16_Å": 2.31, "bonded": "Ru to 5 Ru; C to 2 Ru; C to 1 Ru (×3)"}, "after": {"eV_against_the_top_on_the_structures_mesh": -0.26, "parting_Ru1–C16_Å": 3.41, "bonded": "Ru to 5 Ru; C to 2 Ru (×2); C to 1 Ru (×2)"}}, "at_the_top": {"bonds_to_the_slab_Å": {"Ru1–Ru(s)": [2.48, 2.58, 2.66, 2.74, 2.76], "C2–Ru(s)": [2.39, 2.46], "C4–Ru(s)": [2.25], "C14–Ru(s)": [2.13], "C16–Ru(s)": [1.92]}, "own_bonds_Å": {"C2–C4": 1.45, "Ru1–C6": 2.14, "C4–C6": 1.46, "C6–C8": 1.53, "C8–C11": 1.53, "C2–C14": 1.45, "C11–C14": 1.52, "Ru1–C16": 2.31, "C16–O17": 1.18}, "bader_charge_e": -0.49, "bader_charges_e": {"Ru1": 0.24, "C2": -0.14, "C4": -0.13, "C6": -0.15, "C8": 0.03, "C11": 0.05, "C14": -0.14, "C16": 0.7, "O17": -1.11}, "work_function_eV": {"clean": 4.87, "with_it": 4.55}, "d_band_centre_of_the_bonded_atoms_when_clean_eV": -1.43, "largest_move_of_a_slab_atom_Å": 0.15, "wavenumbers_cm-1": "141i 44 58 83 106 112 115 146 185 213 226 277 328 352 379 396 490 511 541 685 751 785 801 840 873 885 895 960 1003 1042 1076 1123 1157 1193 1251 1283 1308 1321 1348 1362 1379 1414 1790 2698 2882 2948 2953 2960 2984 3041 3062", "structure_Å": "Ru1 0.00 0.00 0.67; C2 2.23 2.86 1.93; H3 3.30 2.95 2.13; C4 1.66 1.54 2.14; H5 2.33 0.79 2.58; C6 0.23 1.34 2.32; H7 -0.03 0.66 3.15; C8 -0.67 2.56 2.18; H9 -1.00 2.67 1.12; H10 -1.59 2.42 2.76; C11 0.01 3.88 2.56; H12 0.09 3.94 3.66; H13 -0.64 4.72 2.25; C14 1.41 4.04 2.00; H15 1.93 4.93 2.39; C16 1.27 -1.74 1.49; O17 0.75 -2.15 2.47; Ru(s) -0.08 1.19 -1.50; Ru(s) 0.19 -1.60 -1.55; Ru(s) -2.17 -0.43 -0.66; Ru(s) 2.14 1.41 -0.06; Ru(s) 2.32 -1.31 -0.05; Ru(s) 1.90 4.12 -0.07"}}, "doubts": ["Some of these results are doubtful; see the notes after them."], "notes_on_the_results": {"doubts": ["Ru(chd)(CO)* has a ring that lies on the slab, and holds its Ru by only one carbon, so it's well on the way to splitting."]}, "run_times": ["a search for a fragment's poses with the learned potential PET-MAD (97 atoms): 1,436 s on 16 vCPUs (Intel Xeon).", "a search for a step's saddles with the learned potential PET-MAD (97 atoms): 1,498 s on 16 vCPUs (Intel Xeon).", "rev-vdW-DF2 search for a saddle and its ends in our DFT code, with the learned potential PET-MAD choosing the steps, 2 runs (97 atoms): 982 to 1,155 s each on 16 vCPUs (AMD EPYC).", "rev-vdW-DF2 relaxation of a slab in our DFT code (80 atoms): 45 s on 16 vCPUs (AMD EPYC).", "rev-vdW-DF2 single point on a slab in our DFT code, with a search for lower electronic states, 3 runs (80 to 97 atoms): 31 to 1,341 s each on 16 vCPUs (AMD EPYC, Intel Xeon).", "r²SCAN+rVV10 single point on a slab in our DFT code, with a search for lower electronic states, 2 runs (80 to 97 atoms): 170 to 434 s each on 16 vCPUs (AMD EPYC, Intel Xeon).", "optB88-vdW single point on a slab in our DFT code, with a search for lower electronic states, 2 runs (80 to 97 atoms): 45 to 75 s each on 16 vCPUs (AMD EPYC).", "RPBE single point on a slab in our DFT code, with a search for lower electronic states, 2 runs (80 to 97 atoms): 39 to 59 s each on 16 vCPUs (AMD EPYC).", "searches for saddles and their ends with a learned potential, and not DFT (97 atoms): 37 s on one shared H100.", "rev-vdW-DF2 force constants of an adsorbate by finite differences in our DFT code, 3 runs (97 atoms): 695 to 1,192 s each on 16 vCPUs (AMD EPYC)."]}